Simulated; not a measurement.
{"formula": "Co6IrPt", "space_group": "P-6m2", "property": "Mössbauer parameters", "of": {"nucleus": "193Ir"}, "method": {"name": "r²SCAN", "program": "dft", "known_error": "These runs use the DFT code's usual PAW data, as the ground state did."}, "notes": ["The hyperfine field rests on the calculated magnetic order, leaves out its orbital and dipolar parts, which can be as large, and isn't given as a value. It has hardly been tested at this nucleus, and may be several times off.", "Spin–orbit coupling is left out, which can move the gradients at and beside Ir and Pt. In our tests it moved some heavy elements' by next to nothing, and Bi's in Bi₂Se₃ by over half.", "The gradients are those of the magnetic state, whose order, uneven filling of the orbitals or slight distortion can give a site a gradient or an asymmetry that the structure's symmetry forbids.", "The remaining notes are on the crystal's structure and ground state.", "r²SCAN puts the magnetic metals Cr, Fe and Co too low in energy beside many of their compounds, so one that has been made can seem unstable, most of all where that element is among its competing phases.", "The magnetic orders were compared without spin–orbit coupling, which is strong on Ir, and can change which is lowest.", "r²SCAN can give a metal moments that are too large, or that the real one lacks, and can choose the wrong order."], "values": {"sites": {"Ir": {"isomer_shift_mm_per_s": 0.72, "quadrupole_splitting_mm_per_s": -0.13, "Vzz_1e21_V_per_m2": -0.83, "asymmetry": 0, "Vzz_axis": "along c", "contact_hyperfine_field_T": null}}}, "structure": {"cell": {"a": 5.168, "c": 4.106}, "sites": [["Co", "3j", 0.507, 0.493, 0], ["Co", "3k", 0.8271, 0.1729, 0.5], ["Ir", "1a", 0, 0, 0], ["Pt", "1d", "1/3", "2/3", 0.5]], "relaxed_in": "r²SCAN", "starting_structure": "a calculated one from the Alexandria database"}, "ground_state": {"method": "r²SCAN", "program": "dft", "energy_above_hull_meV_per_atom": 17, "magnetic_order": "ferromagnetic"}, "notes_on_the_results": {"notes": ["The parameters are for atoms at rest. Velocities are for the γ ray of 73 keV. The splitting has the sign of eQVzz, for the ground level's tabulated quadrupole moment Q of +751 mb (Stone, IAEA, INDC(NDS)-0833, 2021).", "At Ir the calculation gives a contact hyperfine field of −133.3 T, counted as positive along the crystal's net spin moment.", "By Löwdin's projections in the DFT code, Ir's d orbitals hold 8.17 electrons, and dxy + dx²−y² − (dxz + dyz)/2 − dz² is −0.02, with z along the axis of Vzz. These counts move charge from anions to cations, so they compare only between sites with like neighbours, and to about 0.03 electron. A positive imbalance makes Vzz more positive, but uneven p orbitals, which aren't counted, often outweigh it.", "The isomer shift is against Ir metal, from the density at the nucleus by a straight line that is fitted to the measured shifts of 7 sites. So few sites make the known error itself unsure, and five of them are complex ions, which we calculated in salts of our own choice."]}, "run_times": {"this_property": ["r²SCAN single point with electric field gradients (8 atoms, 5,120 k-points, spin-polarised): 47 s on 16 vCPUs (Intel Xeon).", "r²SCAN single point with electric field gradients on a coarser k-mesh as a check (8 atoms, 2,304 k-points, spin-polarised): 5.2 min on 4 vCPUs (Intel Xeon).", "r²SCAN single point (8 atoms, 1,200 k-points, spin-polarised): 2.4 min on 4 vCPUs (AMD EPYC).", "Together these used 43 vCPU-minutes."]}}